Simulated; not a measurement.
{"formula": "Hf4Co3Cu", "space_group": "Pmm2", "property": "orbital make-up of the electronic states", "method": {"name": "r²SCAN, with Löwdin's projections of the states", "program": "our DFT code", "known_error": "In our tests on 61 crystals, our DFT code and VASP agreed within 0.05 eV on a centre and 1 point on a share nine times in ten, but another choice of orbitals often changes a share by 10 to 60% of itself, and typically moves a centre by 0.1 eV, or by 0.3 for an early metal's d and 0.7 for a metal's p."}, "notes": ["Our DFT code projects the states on free atoms' orbitals, made orthogonal by Löwdin's method, and our own script averages over energy, so counts and shares are approximate.", "A shell's centre is the mean energy of the middle 80% of its filled states, over all its element's atoms, and its marks are the means around their 10% and 90% points. Its count includes its share of the bonds, so a formally empty shell has one too.", "Energies are from the Fermi level, and states are counted down to −12 eV, or −17 for Hf 5d. A shell may have gaps between its marks, so its centre is a mean and needn't be a level. Weight in a distant band can pull a mark far out, and the centre too.", "Densities of states are of both spins, and are converged to about 5%, except beside narrow peaks and in dips. Those at the Fermi level are averaged over about 0.1 eV, so beside a steep edge they take in its tail.", "The rest of the states lies in shells that aren't named, such as most elements' outer s, or in no orbital, as between the atoms. Most metals' empty p shells aren't projected on, so their neighbours' counts and shares take in part of that weight.", "These states are calculated without spin–orbit coupling, which would split Hf 5d.", "The remaining notes are on the crystal's structure and ground state.", "r²SCAN puts the magnetic metals Cr, Fe and Co too low in energy beside many of their compounds, so one that has been made can seem unstable, most of all where that element is among its competing phases.", "r²SCAN can give a metal moments that are too large, or that the real one lacks, and can choose the wrong order."], "structure": {"cell": {"a": 3.171, "b": 4.181, "c": 9.679}, "sites": [["Hf", "1a", 0, 0, 0], ["Hf", "1b", 0, 0.5, 0.294], ["Hf", "1c", 0.5, 0, 0.5052], ["Hf", "1d", 0.5, 0.5, 0.7771], ["Co", "1a", 0, 0, 0.7332], ["Co", "1b", 0, 0.5, 0.5581], ["Co", "1c", 0.5, 0, 0.2238], ["Cu", "1d", 0.5, 0.5, 0.0651]], "relaxed_in": "r²SCAN", "starting_structure": "a calculated one from the Alexandria database"}, "values": {"filled_shells": {"Hf 5d": {"electrons_per_atom": 3.1, "centre_eV": -2.3, "lower_mark_eV": -4.5, "upper_mark_eV": -0.5}, "Co 3d": {"electrons_per_atom": 7.9, "centre_eV": -1.93, "lower_mark_eV": -3.3, "upper_mark_eV": -0.9}, "Cu 3d": {"electrons_per_atom": 9.6, "centre_eV": -3.89, "lower_mark_eV": -4.5, "upper_mark_eV": -2.7}}, "states_at_the_fermi_level_per_eV_per_atom": 0.68, "mean_states_per_eV_per_atom_in_ranges_from_the_fermi_level": {"−1.5 to 0 eV": 1.16, "−0.3 to 0 eV": 0.7, "0 to 0.3 eV": 0.64, "0 to 1.5 eV": 0.73}, "shares_at_the_fermi_level_percent": {"Hf 5d": 58, "Co 3d": 22, "Cu 3d": 1, "the rest": 19}, "states_at_the_fermi_level_per_eV_per_atom_of_its_element": {"Hf 5d": 0.79, "Co 3d": 0.4, "Cu 3d": 0.075}}, "ground_state": {"method": "r²SCAN", "program": "our DFT code", "energy_above_hull_meV_per_atom": 97, "magnetic_order": "antiferromagnetic"}, "notes_on_the_results": {"notes": ["Within 1.5 eV of the Fermi level the density of states, per eV and atom and averaged over about 0.1 eV, is highest (2.03) at −1.25 eV. Within 1.5 eV of the Fermi level it is lowest (0.58) at +0.35 eV."]}, "run_times": {"this_property": ["Our DFT code, r²SCAN single point with density of states (16 atoms, 297 k-points, 1,344-point k-mesh for the density of states, spin-polarised): 5.7 min on 16 vCPUs (AMD EPYC)."]}}